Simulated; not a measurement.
{"formula": "LaRu2Sb2", "space_group": "I4/mmm", "property": "optical response and colour of a metal", "method": {"name": "r²SCAN", "program": "dft", "known_error": "In our tests on 21 metals, its reflectance near 633 nm missed the measured one by 4 percentage points in the median, but by 19 to 28 in copper, TiN and AuAl₂, and in an earlier test by 38 in VN."}, "notes": ["The spectrum is that of independent particles, without local fields or spin–orbit coupling. The free electrons' damping isn't calculated, but taken as 0.1 eV. The transitions between bands are smeared by 0.1 eV, and their lifetimes, which would smooth peaks and dips, are left out.", "A reflectance is a flat surface's at normal incidence, and the colour is that of its mirror reflection in daylight. They and ε are means over polarisations. The film is free-standing and has that mean ε, and the sunlight is AM1.5G. The sphere is far smaller than the wavelength, and a value for a range is a mean over photon energy. The dip is the lowest clear local minimum from 390 to 750 nm, and its place is only rough.", "r²SCAN misplaces the f levels of La, so the transitions from or to them are unreliable.", "The lowest plasmon is taken as the first energy at which ε₁ rises through zero with an ε₂ under 2, or under 5 if that zero is sharp. The strongest peak of energy loss can lie far higher. Over 8 eV ε₁ often grazes zero, so the plasmon can be many eV wide, and another zero could have counted. Its energy hasn't been tested against measurement."], "values": {"unscreened_plasma_energy_of_free_electrons_eV": 3.55, "least_unscreened_plasma_energy_over_polarisations_eV": 2.71, "polarisation_of_plasmon_and_onset": "along c", "lowest_plasmon_eV": 13.99, "interband_onset_eV": null, "reflectance_percent": {"450 nm": 37, "550 nm": 46, "633 nm": 45, "650 nm": 46}, "permittivity_at_633_nm": {"ε1": 4.5, "ε2": 18}, "dip_in_reflectance": {"wavelength_nm": 450, "reflectance_percent": 37}, "interband_ε2": {"0.5 eV": 26, "0.75 eV": 23, "1 eV": 17, "1.25 eV": 14, "1.5 eV": 15, "2 eV": 18, "3 eV": 12, "5 eV": 9.3}, "colour_CIELAB": {"L*": 73, "a*": -1, "b*": 7, "C*": 7}, "sunlight_absorbed_by_an_opaque_piece_percent": 51, "daylight_through_a_10_nm_film_percent": 29, "width_of_hyperbolic_range_eV": 0.0, "absorption_of_a_small_sphere_in_water_um2_per_um3": {"400 to 700 nm": 15, "700 to 1350 nm": 6.9}, "mean_interband_ε2_from_800_to_2500_nm": 19}, "structure": {"cell": {"a": 4.447, "c": 11.14}, "sites": [["La", "2a", 0, 0, 0], ["Ru", "4d", 0, 0.5, 0.25], ["Sb", "4e", 0, 0, 0.3668]], "relaxed_in": "r²SCAN", "starting_structure": "a calculated one from the Alexandria database"}, "ground_state": {"method": "r²SCAN", "program": "dft", "energy_above_hull_meV_per_atom": 102, "magnetic_order": "none"}, "notes_on_the_results": {"notes": ["The free electrons' plasma energy is 3.55 eV (2.7 across c and 4.8 along c). The plasmon is given for light polarised along c, where the crystal conducts best. That polarisation's ε₁ first rises through zero at 1.76 eV, but with an ε₂ of 7.3 that is too damped to count as a plasmon. The lowest zero that is sharp, or has little loss, is the plasmon at 13.99 eV.", "Up to 8 eV, the mean ε₂ of the transitions between bands has local peaks of 19 at 1.8 eV and 13 at 3.7 eV. For light polarised along c, the ε₂ of the transitions between bands is already over 1 at 0.3 eV, the lowest energy that is looked at, so no onset is given. A clear window, in which it stays under 1 just above the plasmon, is looked for only where the plasmon lies under 5 eV.", "At 633 nm, by axis, ε is 5.0 + 24i across c and 3.6 + 6.5i along c. Depending on the polarisation, it reflects 54% across c and 28% along c, a contrast of 26 points.", "The absorption of a small sphere of it in water has no strong, clear peak between 0.5 and 5 eV, but rises to 43 μm² per μm³ by 5 eV. The sphere's plasmon needs ε₁ near −3.5 and a small ε₂.", "From 0.46 eV to 1.76 eV, ε₁ is negative for one polarisation and positive for another, and that is the widest of several such stretches. But to count as hyperbolic it has to be larger in size than ε₂ in both, and no such range is 0.05 eV wide. Within that stretch it comes nearest at 1.24 eV, where ε is 14 + 17i across c and −8.6 + 10i along c."]}, "run_times": {"this_property": ["r²SCAN single point with independent-particle optics (5 atoms, 576 k-points, 91 bands, k·p interpolation between the k-points): 89 s on 4 vCPUs (Intel Xeon)."]}}